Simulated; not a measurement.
{"formula": "SrCa2ScSe4", "space_group": "P2/m", "property": "relaxed structure and formation energy", "method": {"name": "r²SCAN+rVV10", "program": "dft"}, "notes": ["A learned potential took the relaxation's first steps, and DFT finished it. No distortion of lower symmetry was looked for, except any that an order of spins or orbitals brings, so the crystal may be unstable against one.", "The hull is built from a list of measured and predicted phases of these elements, in the same method. Most of those were relaxed by a learned potential and then loosely by DFT, which in a few left the potential's cell as it was.", "In our tests the cohesive energies of 22 transition metals missed by 0.4 eV per atom on average, and a compound carries its elements' errors in proportion.", "The states at the Fermi level are averaged over about 0.1 eV.", "A label such as Ca1 counts that element's sites, in the structure's order.", "Our list of phases has no other structure of this formula, so none was compared."], "structure": {"cell": {"a": 7.169, "b": 4.124, "c": 7.21, "beta": 109.24}, "sites": [["Sr", "1a", 0, 0, 0], ["Ca", "1e", 0.5, 0.5, 0], ["Ca", "1g", 0.5, 0, 0.5], ["Sc", "1f", 0, 0.5, 0.5], ["Se", "2m", 0.2407, 0, 0.7317], ["Se", "2n", 0.2511, 0.5, 0.2678]], "relaxed_in": "r²SCAN+rVV10", "before_relaxation": {"source": "a calculated one from the Alexandria database", "space_group": "P2/m", "cell": {"a": 7.229, "b": 4.163, "c": 7.27, "beta": 109.22}, "sites": [["Sr", "1a", 0, 0, 0], ["Ca", "1e", 0.5, 0.5, 0], ["Ca", "1g", 0.5, 0, 0.5], ["Sc", "1f", 0, 0.5, 0.5], ["Se", "2m", 0.24, 0, 0.731], ["Se", "2n", 0.2507, 0.5, 0.268]]}}, "values": {"formation_energy_eV_per_atom": -2.149, "energy_above_hull_meV_per_atom": 83, "cohesive_energy_eV_per_atom": 4.82, "band_gap_eV": 0.0, "states_at_fermi_level_per_eV_per_atom": 0.34, "unenhanced_sommerfeld_coefficient_mJ_per_K2_per_mol_of_atoms": 0.81, "density_g_per_cm3": 4.36, "volume_Å3_per_atom": 25.16, "magnetic_order": "none", "dimensions_of_bonding": 3, "is_polar": false, "nearest_neighbours_Å": {"Sc–Se": 2.83, "Ca–Se": 2.88, "Sr–Se": 2.99}, "neighbours": {"Sr": "6 Se at 2.99 Å [SrSe₆ octahedron, angles 86 to 94°]", "Ca1": "6 Se (4 at 3.01 and 2 at 3.03 Å) [CaSe₆ octahedron, angles 86 to 94°]", "Ca2": "6 Se at 2.88 Å [CaSe₆ octahedron, angles 87 to 93°]", "Sc": "6 Se (2 at 2.83 and 4 at 2.85 Å) [ScSe₆ octahedron]", "Se1": "2 Sc at 2.85 Å, 3 Ca (1 at 2.88 and 2 at 3.01 Å) and 1 Sr at 2.99 Å", "Se2": "1 Sc at 2.83 Å, 3 Ca (2 at 2.88 and 1 at 3.03 Å) and 2 Sr at 2.99 Å"}, "lowest_mixture_of_other_formulas": [{"formula": "CaSe", "space_group": "Fm-3m", "share_of_atoms": 0.5, "formation_energy_eV_per_atom": -2.337, "structure_is_from": "the Materials Project"}, {"formula": "ScSe", "space_group": "P6_3/mmc", "share_of_atoms": 0.25, "formation_energy_eV_per_atom": -1.866, "structure_is_by_analogy": true}, {"formula": "SrSe", "space_group": "Fm-3m", "share_of_atoms": 0.25, "formation_energy_eV_per_atom": -2.388, "structure_is_from": "the Materials Project"}], "energy_above_that_mixture_meV_per_atom": 83}, "notes_on_the_results": {"notes": ["Through its 6 Se, Sr shares edges with 2 Sr, 6 Ca and 4 Sc, and corners with 6 Ca. Through its 6 Se, Ca1 shares edges with 4 Sr, 6 Ca and 2 Sc, and corners with 6 Sc. Through its 6 Se, Ca2 shares edges with 2 Sr, 6 Ca and 4 Sc, and corners with 6 Sr. Through its 6 Se, Sc shares edges with 4 Sr, 6 Ca and 2 Sc, and corners with 6 Ca.", "The formation energy is relative to fcc Sr (ferromagnetic in r²SCAN+rVV10, unlike the real metal; the moments lower that metal by about 8 meV per Sr atom), fcc Ca, hcp Sc (ferromagnetic in r²SCAN+rVV10, unlike the real metal; the moments lower that metal by about 40 meV per Sc atom) and trigonal Se.", "The ScSe in the mixture lies 33 meV per atom below a measured form, which is in space group Fm-3m (COD 1537916).", "No lower state came from starting with parallel or opposed spins. The relaxation ended with a net 0.07 μB in its cell of 8 atoms, which counts as only a trace, so the final run had no spin."], "on_the_method": {"known_error": "On compounds with a large volume per atom in our tests, it missed measured formation enthalpies by 0.06 eV per atom and volumes by 1.7% on average. Its competing phases and elements may have used any of our builds. Put on one zero, their energies agreed within 0.13 meV per atom in nine of ten, but about one magnetic run in fifty ended in another state."}}, "run_times": {"relaxation_and_ground_state": ["The learned potential PET-MAD, first guess at the structure, which DFT may not use (8 atoms): 11 s on 4 vCPUs (Intel Xeon).", "r²SCAN+rVV10 single point, 4 runs (8 atoms): from 10 s (144 k-points, light settings) to 24 s (48 k-points, spin-polarised) on 4 vCPUs (AMD EPYC), summing to 64 s.", "r²SCAN+rVV10 single point, 8 runs: from 7 s (8 atoms, 144 k-points, spin-polarised, light settings) to 14 s (16 atoms, 100 k-points, spin-polarised, light settings) on 16 vCPUs (AMD EPYC), summing to 87 s.", "r²SCAN+rVV10 relaxation, 2 runs (8 atoms, 200 k-points, spin-polarised, 5 steps): 19 to 24 s each on 16 vCPUs (AMD EPYC).", "r²SCAN+rVV10 single point with band energies (8 atoms, 240 k-points, bands at 324 k-points): 13 s on 16 vCPUs (AMD EPYC).", "Together these used 43 vCPU-minutes."]}}